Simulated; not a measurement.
{"series": "Films of LiRuIn2 (space group Fm-3m) with diffuse faces", "what_changes": "the face and the current's direction", "about": "These values are gathered from the members' own records, and the series may have further members that aren't given here. A pair of members is compared in the methods that have both. The methods disagree on it if two put it in opposite orders, each by more than any stated margin, and it's otherwise too close to tell if one is within that margin. Signs are counted likewise. A percentage is null where the mean size is within the margin. Agreement between methods doesn't show that they're right.", "quantities": [{"quantity": "the resistivity at 10 nm and 295 K, in µΩ cm", "methods_and_checks": ["Plane-wave PAW DFT, on perfect crystals, each at its functional's own 0 K lattice. Each film or square line is a flawless single crystal at 295 K, with the bulk's bands, and with walls that are assumed to scatter every electron diffusely. Grain boundaries, liners, surface states and confinement are left out, so the narrowest widths only show that model's limit. It's solved in the relaxation-time approximation, in which each state takes the transport time of the nearest patch of the Fermi surface in the bulk's full Boltzmann solution for scattering by phonons. A mean is over 192 evenly spread orientations, as for long grains in series. This model passed its lab check on elemental metals' films. With diffuse faces the main method differed from 16 measured rises in resistivity of thin single-crystal films, of 6 elemental metals and nearly all from one laboratory, by 39% on average (12 too low), where our limit for passing is 50%, and gave about half of the one magnet's. It differed from 12 less certain values by a factor of 1.5 on average. An earlier study of this model missed a stricter limit on more films. Lines are unchecked. No compound has a firm check. The indices count a conventional cell whose a, b and c are 6.47, 6.47 and 6.47 Å."], "members": [{"member": "(001), with the current along [110]", "r²SCAN": 16.9, "PBEsol": 15.8, "RPBE": 18.0, "r²SCAN with spin–orbit coupling": 17.4}, {"member": "(001), with the current at right angles to [110]", "r²SCAN": 16.9, "PBEsol": 15.8, "RPBE": 18.0, "r²SCAN with spin–orbit coupling": 17.4}, {"member": "(110), with the current along [1-10]", "r²SCAN": 14.9, "PBEsol": 13.8, "RPBE": 15.6, "r²SCAN with spin–orbit coupling": 15.6}, {"member": "(110), with the current at right angles to [1-10]", "r²SCAN": 16.5, "PBEsol": 15.4, "RPBE": 17.5, "r²SCAN with spin–orbit coupling": 17.1}, {"member": "(111), with the current along [10-1]", "r²SCAN": 15.7, "PBEsol": 14.5, "RPBE": 16.5, "r²SCAN with spin–orbit coupling": 16.3}, {"member": "(111), with the current at right angles to [10-1]", "r²SCAN": 15.7, "PBEsol": 14.5, "RPBE": 16.5, "r²SCAN with spin–orbit coupling": 16.3}], "agreement": {"margin": 0.2, "all methods": {"on_each_member's_sign": {"agree": 6, "disagree": 0}, "on_each_pair's_order": {"agree": 13, "disagree": 0, "too_close_to_tell": 2}}, "PBEsol against r²SCAN": {"on_each_member's_sign": {"agree": 6, "disagree": 0}, "on_each_pair's_order": {"agree": 13, "disagree": 0, "too_close_to_tell": 2}, "mean_difference": -1.13, "mean_absolute_difference_as_percent_of_the_mean_size": 7.0, "mean_absolute_difference_in_changes_between_members_as_percent_of_their_mean_size": 5.6}, "RPBE against r²SCAN": {"on_each_member's_sign": {"agree": 6, "disagree": 0}, "on_each_pair's_order": {"agree": 13, "disagree": 0, "too_close_to_tell": 2}, "mean_difference": 0.917, "mean_absolute_difference_as_percent_of_the_mean_size": 5.7, "mean_absolute_difference_in_changes_between_members_as_percent_of_their_mean_size": 21.5}, "r²SCAN with spin–orbit coupling against r²SCAN": {"on_each_member's_sign": {"agree": 6, "disagree": 0}, "on_each_pair's_order": {"agree": 13, "disagree": 0, "too_close_to_tell": 2}, "mean_difference": 0.583, "mean_absolute_difference_as_percent_of_the_mean_size": 3.6, "mean_absolute_difference_in_changes_between_members_as_percent_of_their_mean_size": 9.0}}}]}